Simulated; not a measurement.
{"formula": "Ti4Ag3", "space_group": "I4/mmm", "property": "electric field gradients and quadrupole couplings", "method": {"name": "r²SCAN", "program": "dft", "known_error": "In our tests on 74 crystals, 83 quadrupole couplings of various elements lay typically 10% from the measured ones, and within 25% four times in five, though small ones can be far off."}, "notes": ["The gradients are for atoms at rest. Vzz is the tensor's principal value of largest size. A coupling is the size of eQVzz/h, for the isotope's tabulated quadrupole moment Q (Stone, IAEA, INDC(NDS)-0833, 2021). A site's number counts its element's sites in the structure's order."], "caution": "Some of these results are doubtful; see the notes after them.", "structure": {"cell": {"a": 2.905, "c": 28.381}, "sites": [["Ti", "4e", 0, 0, 0.1399], ["Ti", "4e", 0, 0, 0.4265], ["Ag", "2a", 0, 0, 0], ["Ag", "4e", 0, 0, 0.2866]], "relaxed_in": "r²SCAN", "starting_structure": "a guess, made by putting other elements into another crystal's structure, and relaxing or resizing it with learned potentials"}, "values": {"sites": {"Ti1": {"Vzz_1e21_V_per_m2": 0.24, "asymmetry": 0.0, "Vzz_axis": "along c", "isotope": "49Ti", "quadrupole_coupling_size_MHz": 1.42, "highest_NQR_line_MHz": 0.304}, "Ti2": {"Vzz_1e21_V_per_m2": 0.47, "asymmetry": 0.0, "Vzz_axis": "along c", "isotope": "49Ti", "quadrupole_coupling_size_MHz": 2.82, "highest_NQR_line_MHz": 0.604}, "Ag1": {"Vzz_1e21_V_per_m2": -4.42, "asymmetry": 0.0}, "Ag2": {"Vzz_1e21_V_per_m2": -1.64, "asymmetry": 0.0}}}, "ground_state": {"method": "r²SCAN", "program": "dft", "energy_above_hull_meV_per_atom": 1, "magnetic_order": "none"}, "notes_on_the_results": {"notes": ["At Ti1, a coarser mesh of k-points changes the gradient by 12%.", "At Ag1 and Ag2, a coarser mesh of k-points may change the gradient by up to a quarter, or by 0.04 × 10²¹ V/m² where it is small."]}, "run_times": {"this_property": ["r²SCAN single point with electric field gradients (7 atoms, 3,136 k-points): 13 s on 16 vCPUs (AMD EPYC).", "r²SCAN single point with electric field gradients (7 atoms, 2,048 k-points): 33 s on 4 vCPUs (AMD EPYC).", "Together these used 5.7 vCPU-minutes."]}}